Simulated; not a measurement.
{"formula": "Ba2(BO3)Cl", "space_group": "P-3m1", "property": "electric field gradients and quadrupole couplings", "method": {"name": "r²SCAN", "program": "dft", "known_error": "In our tests on 74 crystals, 83 quadrupole couplings of various elements lay typically 10% from the measured ones, and within 25% four times in five, though small ones can be far off."}, "notes": ["The gradients are for atoms at rest. Vzz is the tensor's principal value of largest size. A coupling is the size of eQVzz/h, for the isotope's tabulated quadrupole moment Q (Stone, IAEA, INDC(NDS)-0833, 2021). A site's number counts its element's sites in the structure's order.", "The remaining notes are on the crystal's structure and ground state.", "The gap in r²SCAN is typically 20 to 30% too narrow, by our tests."], "caution": "Some of these results are doubtful; see the notes after them.", "values": {"sites": {"Ba1": {"Vzz_1e21_V_per_m2": 9.38, "asymmetry": 0.0, "isotope": "137Ba", "quadrupole_coupling_size_MHz": 53.5, "highest_NQR_line_MHz": 26.8}, "Ba2": {"Vzz_1e21_V_per_m2": -11.1, "asymmetry": 0.0, "isotope": "137Ba", "quadrupole_coupling_size_MHz": 63.4, "highest_NQR_line_MHz": 31.7}, "B": {"Vzz_1e21_V_per_m2": 2.68, "asymmetry": 0.0, "isotope": "11B", "quadrupole_coupling_size_MHz": 2.63, "highest_NQR_line_MHz": 1.32}, "O": {"Vzz_1e21_V_per_m2": -4.96, "asymmetry": 0.81, "isotope": "17O", "quadrupole_coupling_size_MHz": 3.07, "highest_NQR_line_MHz": 0.838}, "Cl": {"Vzz_1e21_V_per_m2": 0.0}}}, "structure": {"cell": {"a": 5.496, "c": 10.723}, "sites": [["Ba", "2d", "1/3", "2/3", 0.0764], ["Ba", "2d", "1/3", "2/3", 0.6907], ["B", "2c", 0, 0, 0.1374], ["O", "6i", 0.1455, 0.8545, 0.8629], ["Cl", "2d", "1/3", "2/3", 0.3854]], "relaxed_in": "r²SCAN", "starting_structure": "a guess, made by putting other elements into another crystal's structure, and relaxing or resizing it with learned potentials"}, "ground_state": {"method": "r²SCAN", "program": "dft", "energy_above_hull_meV_per_atom": 0, "magnetic_order": "none"}, "notes_on_the_results": {"notes": ["At Cl, Vzz is under 0.005 in size, and is counted as zero.", "Where the asymmetry is near 1, Vzz's sign and axis say little."]}, "run_times": {"this_property": ["r²SCAN single point with electric field gradients (14 atoms, 196 k-points): 16 s on 4 vCPUs (Intel Xeon)."]}}